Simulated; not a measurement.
{"formula": "ScHf2N3", "space_group": "P-3m1", "property": "electric field gradients and quadrupole couplings", "method": {"name": "r²SCAN", "program": "dft", "known_error": "In our tests on 74 crystals, 83 quadrupole couplings of various elements lay typically 10% from the measured ones, and within 25% four times in five, though small ones can be far off."}, "notes": ["The gradients are for atoms at rest. Vzz is the tensor's principal value of largest size. A coupling is the size of eQVzz/h, for the isotope's tabulated quadrupole moment Q (Stone, IAEA, INDC(NDS)-0833, 2021). A site's number counts its element's sites in the structure's order.", "Spin–orbit coupling is left out, which can move the gradients at and beside Hf. In our tests it moved some heavy elements' by next to nothing, and Bi's in Bi₂Se₃ by over half."], "caution": "Some of these results are doubtful; see the notes after them.", "values": {"sites": {"Sc": {"Vzz_1e21_V_per_m2": 0.11, "asymmetry": 0.0, "Vzz_axis": "along c", "isotope": "45Sc", "quadrupole_coupling_size_MHz": 0.591, "highest_NQR_line_MHz": 0.127}, "Hf": {"Vzz_1e21_V_per_m2": 0.03}, "N1": {"Vzz_1e21_V_per_m2": -0.03}, "N2": {"Vzz_1e21_V_per_m2": 0.02}}}, "structure": {"cell": {"a": 3.192, "c": 7.823}, "sites": [["Sc", "1a", 0, 0, 0], ["Hf", "2d", "1/3", "2/3", 0.3326], ["N", "1b", 0, 0, 0.5], ["N", "2d", "1/3", "2/3", 0.8309]], "relaxed_in": "r²SCAN", "starting_structure": "a calculated one from the Open Quantum Materials Database"}, "ground_state": {"method": "r²SCAN", "program": "dft", "energy_above_hull_meV_per_atom": 11, "magnetic_order": "none"}, "notes_on_the_results": {"notes": ["At Hf, N1 and N2, a coarser mesh of k-points may change the gradient by up to a quarter, or by 0.04 × 10²¹ V/m² where it is small.", "At Hf the asymmetry comes out as 0.00, and 177Hf's coupling and highest NQR line as 2.24 and 0.48 MHz. Only Vzz is given as a value, and it shows only that the gradient is near zero, since in a metal so small a one may be mostly the k-mesh's noise.", "At N1 the asymmetry comes out as 0.00, and 14N's coupling and highest NQR line as 0.015 and 0.011 MHz. Only Vzz is given as a value, and it shows only that the gradient is near zero, since in a metal so small a one may be mostly the k-mesh's noise.", "At N2 the asymmetry comes out as 0.00, and 14N's coupling and highest NQR line as 0.0081 and 0.0061 MHz. Only Vzz is given as a value, and it shows only that the gradient is near zero, since in a metal so small a one may be mostly the k-mesh's noise."]}, "run_times": {"this_property": ["r²SCAN single point with electric field gradients (6 atoms, 6,561 k-points): 13 s on 16 vCPUs (AMD EPYC).", "r²SCAN single point with electric field gradients (6 atoms, 3,087 k-points): 14 s on 4 vCPUs (AMD EPYC).", "Together these used 4.4 vCPU-minutes."]}}